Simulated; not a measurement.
{"material": "Fm-3m Pd(111) on Im-3m Cr(111)", "family": "joints between two conductors", "design": {"substrate": "Cr", "film": "Pd", "fit": 1}, "method": "One abrupt interface between two stoichiometric slabs in vacuum, at 0 K, with the film strained to the substrate. Indices are on the axes of each space group's standard setting. Each crystal was relaxed beforehand in r²SCAN+rVV10 in VASP. The learned potential PET-MAD ranked its faces and endings, and with D3 chose the arrangement, and but for magnetic metals and some other magnets set the film's thinning and inner displacements and each slab's far face, which DFT holds as they are. r²SCAN+rVV10 in our DFT code (PAW, 480 eV, dipole correction) relaxed up to 6 Å on each side of the interface, and the same atoms of each slab alone, for up to three pairs of endings. The values are those of the pair with the highest work of separation less the cost of its two cuts, which is the potential's less what the bare slabs gain in DFT.", "check_against_measurements": {"summary": "The works were compared with published values for 30 pairs. The 6 pairs of solid elements, whose values rest on estimated surface energies, were 0.27 J/m² off (root mean square), but the 24 of a metal on a carbide, nitride or boride, mostly measured as liquid drops and then raised by 28% (the median by which the solid metals' calculated surface energies exceed their liquids' measured surface tensions), were 1.3 J/m² too high on average, and their differences hardly beat predicting none (1.15 against 1.26 J/m²). The work functions of 41 faces, nearly all of elements, were 0.31 eV off, and 0.11 eV too low on average. Works between other compounds, and the distance, are unchecked. About a fifth of the library was added after this comparison: most of its magnets, ordered alloys and semimetals, every crystal of over 24 atoms, and those with Pr, Nd or a noble gas.", "properties": {"work of separation": {"bar": "missed, with an error in a change of 1.18 J/m², against a bar of 0.45 and 1.44 for predicting no change", "least_change_taken_as_resolved": "1.45 J/m²"}, "contact potential": {"bar": "missed, with an error in a change of 0.41 eV, against a bar of 0.30 and 0.82 for predicting no change", "least_change_taken_as_resolved": "0.45 eV"}}}, "warnings": ["r²SCAN makes chromium's moments several times too large, and its real order is a spin-density wave, so these values needn't be real chromium's.", "Chromium's calculated lattice constant is 2.3% over the measured one, so the strains aren't real chromium's.", "Nothing tests how far the two crystals would react in time, or whether this interface could be grown. Other faces, endings or oxygen contents can give very different values."], "caution": "Some of these results are doubtful; see the notes after them.", "substrate": {"formula": "Cr", "space_group": "Im-3m", "lattice_lengths_A": [2.951, 2.951, 2.951], "face": "(111)", "cells_in_the_ending": 1, "outer_planes_before_relaxing": "Cr, Cr at 0.9 Å, Cr at 1.7 Å, Cr at 2.6 Å", "space_group_note": "The group is that without the spins. The cell was relaxed in a magnetic order of lower symmetry.", "bare_work_function_eV": 3.76}, "film": {"formula": "Pd", "space_group": "Fm-3m", "lattice_lengths_A": [3.897, 3.897, 3.897], "face": "(111)", "cells_in_the_ending": 1, "outer_planes_before_relaxing": "Pd, Pd at 2.3 Å", "note": "The lattice lengths are the unstrained crystal's, and the bare levels the strained film's.", "bare_work_function_eV": 5.35}, "fit": "7 cells of Pd(111) on 3 of Cr(111), with [2-31] along [1-21], in 45.2 Å² and 84 atoms; the film is strained by −0.9% and −0.9% in the plane and +1.0% along its normal", "values": {"work_of_separation_J_per_m2": 4.32, "shortest_distance_across_A": 2.47, "contact_potential_eV": 1.59}, "standard_errors": {}, "definitions": {"work_of_separation_J_per_m2": "The energy to part the interface into two relaxed slabs, with the film still strained.", "shortest_distance_across_A": "The shortest distance between an atom of the substrate and one of the film.", "contact_potential_eV": "The film's work function less the substrate's, on the bare faces that join."}, "search": ["the learned potential PET-MAD, with D3's dispersion, relaxed 32 placings, and has a work of separation of 5.65 J/m² for this one", "Cr ends, before relaxing and in one cell of its face, in Cr, Cr at 0.9 Å, Cr at 1.7 Å, Cr at 2.6 Å", "the potential has no spin, and was given V in place of Cr", "in the search, magnetic Cr kept its bulk's structure throughout"], "other_endings": [], "bonding": "shortest distance across 2.47 Å (Pd–Cr, the film's atom first); contacts within 1.17 times their covalent radii and 0.7 Å of both atoms' shortest: Pd–Cr 64.1 per nm² at 2.47–3.10 Å", "magnetism": ["bulk Cr is antiferromagnetic, with 2.7 µB on Cr, which came lowest from 3 collinear starts in VASP's r²SCAN before it was relaxed, by 293 meV for each magnetic atom; longer and non-collinear orders weren't tried, and the real crystal's may differ", "in our DFT code's spheres, which differ from VASP's, its magnetic atoms nearest the interface have 2.5 to 2.9 µB on Cr, against 3.0 to 3.2 µB on Cr at the bare face; inside the slab they have 2.5 µB on Cr", "Cr's cells are counted as magnetic ones, and its slab's moments needn't cancel", "with spins started as in the bulk, the joined cell has −10.5 µB, and its parts −1.8"], "moments_of_the_structures_atoms_bohr_magnetons": [-3.28, 3.03, -2.56, 2.61, -2.47, 2.5, -2.47, 2.49, -2.43, 2.49, -2.31, 2.57, -2.51, 2.71, -3.28, 3.03, -2.56, 2.61, -2.47, 2.5, -2.46, 2.47, -2.43, 2.49, -2.23, 2.57, -2.51, 2.62, -3.28, 3.03, -2.56, 2.61, -2.48, 2.5, -2.46, 2.49, -2.43, 2.49, -2.43, 2.57, -2.51, 2.91, -0.35, -0.47, -0.46, -0.37, -0.23, 0.03, -0.34, -0.48, -0.44, -0.4, -0.21, -0.04, -0.35, -0.48, -0.44, -0.38, 0.01, 0.22, -0.35, -0.48, -0.46, -0.38, -0.21, -0.04, -0.35, -0.47, -0.44, -0.37, -0.22, -0.04, -0.35, -0.48, -0.46, -0.37, -0.21, 0.22, -0.35, -0.47, -0.45, -0.38, -0.22, 0.22], "structure": {"cell_A": [[0.0, 7.228, 0.0], [-6.26, -3.614, 0.0], [0.0, 0.0, 38.4]], "symbols": "Cr Cr Cr Cr Cr Cr Cr Cr Cr Cr Cr Cr Cr Cr Cr Cr Cr Cr Cr Cr Cr Cr Cr Cr Cr Cr Cr Cr Cr Cr Cr Cr Cr Cr Cr Cr Cr Cr Cr Cr Cr Cr Pd Pd Pd Pd Pd Pd Pd Pd Pd Pd Pd Pd Pd Pd Pd Pd Pd Pd Pd Pd Pd Pd Pd Pd Pd Pd Pd Pd Pd Pd Pd Pd Pd Pd Pd Pd Pd Pd Pd Pd Pd Pd", "substrate_atoms": 42, "positions_from_the_learned_potential_A": [[-2.09, 1.2, 7.12], [-4.17, 0.0, 7.97], [-4.17, 2.41, 8.82], [-2.09, 1.2, 9.67], [-4.17, 0.0, 10.53], [-4.17, 2.41, 11.38], [-2.09, 1.2, 12.23], [-4.17, -0.0, 13.08], [-4.17, 2.41, 13.93], [-2.09, 1.2, 14.78], [-4.17, -0.0, 15.64], [-4.17, 2.41, 16.49], [-2.09, 1.2, 17.34], [-4.17, -0.0, 18.19], [-4.17, 4.82, 7.12], [-0.0, 0.0, 7.97], [-0.0, 2.41, 8.82], [-4.17, -2.41, 9.67], [-0.0, 0.0, 10.53], [-6.26, -1.2, 11.38], [-4.17, -2.41, 12.23], [-0.0, 0.0, 13.08], [-6.26, -1.2, 13.93], [-4.17, 4.82, 14.78], [-0.0, 0.0, 15.64], [-0.0, 2.41, 16.49], [-4.17, 4.82, 17.34], [0.0, 0.0, 18.19], [-6.26, 1.2, 7.12], [-2.09, 3.61, 7.97], [-2.09, 6.02, 8.82], [-0.0, 4.82, 9.67], [-2.09, 3.61, 10.53], [-2.09, 6.02, 11.38], [-0.0, 4.82, 12.23], [-2.09, 3.61, 13.08], [-2.09, 6.02, 13.93], [0.0, 4.82, 14.78], [-2.09, 3.61, 15.64], [-2.09, 6.02, 16.49], [0.0, 4.82, 17.34], [-2.09, 3.61, 18.19], [-4.78, 3.1, 31.28], [-5.97, 2.07, 29.01], [-0.91, 4.65, 26.76], [-4.77, 3.14, 24.51], [-5.82, 1.84, 22.41], [-0.0, 0.0, 20.61], [-2.1, 3.62, 31.28], [-3.29, 2.58, 29.01], [-4.48, 1.55, 26.76], [-2.1, 3.62, 24.39], [-3.38, 2.69, 22.04], [-3.88, 4.66, 19.99], [-2.99, 1.03, 31.28], [-4.18, 0.0, 29.01], [-5.38, -1.03, 26.76], [-3.08, 1.09, 24.52], [-4.17, 0.0, 20.94], [-4.34, 2.3, 19.02], [-5.68, 0.52, 31.28], [-0.61, 3.1, 29.01], [-1.8, 2.07, 26.76], [-5.67, 0.41, 24.52], [-0.64, 2.96, 22.05], [-0.29, 4.64, 20.0], [-0.31, 1.55, 31.28], [-1.5, 0.52, 29.01], [-2.69, -0.51, 26.76], [-0.34, 1.53, 24.5], [-1.78, 0.51, 22.41], [-2.1, 1.55, 20.0], [-1.21, 6.2, 31.28], [-2.39, 5.16, 29.01], [-3.59, 4.13, 26.76], [-1.17, 6.17, 24.5], [-2.25, 5.2, 22.04], [-2.09, -1.0, 19.02], [-3.89, -1.55, 31.28], [-5.08, -2.58, 29.01], [-0.01, 0.0, 26.76], [-3.79, -1.49, 24.52], [-4.94, -2.34, 22.41], [-6.09, -1.29, 19.02]], "relaxed_positions_A": [[-2.09, 1.2, 7.12], [-4.17, 0.0, 7.97], [-4.17, 2.41, 8.82], [-2.09, 1.2, 9.67], [-4.17, 0.0, 10.53], [-4.17, 2.41, 11.38], [-2.09, 1.2, 12.23], [-4.17, 0.0, 13.08], [-4.17, 2.41, 13.93], [-2.09, 1.21, 14.78], [-4.17, 0.0, 15.63], [-4.16, 2.42, 16.44], [-2.09, 1.23, 17.36], [-4.17, -0.0, 18.07], [-4.17, 4.82, 7.12], [0.0, 0.0, 7.97], [0.0, 2.41, 8.82], [-4.17, -2.41, 9.67], [0.0, 0.0, 10.53], [-6.26, -1.2, 11.38], [-4.17, -2.41, 12.23], [-0.0, 0.0, 13.07], [-6.26, -1.2, 13.93], [-4.17, 4.82, 14.78], [-0.0, -0.0, 15.6], [-0.02, 2.42, 16.44], [-4.16, 4.81, 17.36], [-0.0, -0.0, 17.96], [-6.26, 1.2, 7.12], [-2.09, 3.61, 7.97], [-2.09, 6.02, 8.82], [0.0, 4.82, 9.67], [-2.09, 3.61, 10.53], [-2.09, 6.02, 11.38], [0.0, 4.82, 12.23], [-2.09, 3.61, 13.08], [-2.09, 6.02, 13.93], [-0.0, 4.82, 14.78], [-2.09, 3.61, 15.65], [-2.09, 6.0, 16.44], [-0.02, 4.81, 17.36], [-2.09, 3.62, 18.26], [-4.78, 3.09, 31.31], [-5.97, 2.06, 29.03], [-0.9, 4.65, 26.79], [-4.77, 3.12, 24.54], [-5.86, 1.91, 22.39], [-0.0, 0.0, 20.49], [-2.09, 3.61, 31.31], [-3.28, 2.58, 29.03], [-4.48, 1.55, 26.79], [-2.09, 3.62, 24.45], [-3.37, 2.64, 22.15], [-3.77, 4.58, 20.03], [-2.99, 1.03, 31.31], [-4.18, -0.0, 29.03], [-5.37, -1.03, 26.79], [-3.05, 1.06, 24.52], [-4.18, 0.0, 20.99], [-4.43, 2.24, 19.07], [-5.67, 0.51, 31.31], [-0.6, 3.1, 29.03], [-1.79, 2.06, 26.79], [-5.66, 0.45, 24.52], [-0.61, 3.0, 22.16], [-0.41, 4.58, 20.04], [-0.31, 1.55, 31.31], [-1.49, 0.51, 29.03], [-2.69, -0.52, 26.79], [-0.33, 1.54, 24.54], [-1.69, 0.51, 22.39], [-2.09, 1.68, 20.04], [-1.2, 6.19, 31.31], [-2.39, 5.16, 29.03], [-3.58, 4.13, 26.79], [-1.18, 6.18, 24.54], [-2.3, 5.21, 22.15], [-2.11, -0.9, 19.07], [-3.88, -1.55, 31.31], [-5.07, -2.58, 29.03], [-0.01, -0.0, 26.79], [-3.83, -1.5, 24.52], [-4.99, -2.41, 22.39], [-5.99, -1.34, 19.07]], "largest_force_eV_per_A": 0.044}, "notes_on_the_results": {"warnings": ["The joined cell has rearranged, moving an atom of Pd in Pd by 1.3 Å, and another search could end elsewhere."]}, "run_times": ["structure search with the learned potential PET-MAD and D3 (84 atoms): 100 s on 16 vCPUs (Intel Xeon).", "r²SCAN+rVV10 relaxation of a slab in our DFT code, 3 runs (42 to 84 atoms): 34 to 4,041 s each on 16 vCPUs (AMD EPYC, Intel Xeon).", "r²SCAN+rVV10 single point of a slab in our DFT code (84 atoms): 1,340 s on 60 vCPUs (Intel Xeon).", "r²SCAN+rVV10 single point of a slab in our DFT code, 2 runs (42 atoms): 99 to 603 s each on 16 vCPUs (AMD EPYC, Intel Xeon)."]}